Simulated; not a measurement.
{"formula": "Pd7GaAs2Te2", "space_group": "I4/mmm", "property": "plasma frequency and Fermi velocity", "method": {"name": "r²SCAN", "program": "The DFT code and BoltzTraP2 26.3.1", "known_error": "In our tests on 28 metals, its plasma frequencies missed the measured ones by 13% in the median and were mostly too high, most of all in the magnets Fe and FeSn, at 1.7 and 2.6 times the measured."}, "notes": ["BoltzTraP2 interpolated the bands from 572 irreducible k-points. The sums over the Fermi surface are at 300 K, without spin–orbit coupling. The plasma frequency is Drude's, unscreened. All electrons are taken to have one mean free path λ, which isn't calculated. Correlations that make electrons heavier are left out."], "structure": {"cell": {"a": 3.933, "c": 29.178}, "sites": [["Pd", "2a", 0, 0, 0], ["Pd", "4e", 0, 0, 0.2001], ["Pd", "8g", 0, 0.5, 0.0666], ["Ga", "2b", 0, 0, 0.5], ["As", "4e", 0, 0, 0.1166], ["Te", "4e", 0, 0, 0.2926]], "relaxed_in": "r²SCAN", "starting_structure": "a calculated one from the Alexandria database"}, "values": {"plasma_frequency_eV": 4.76, "rms_fermi_velocity_1e5_m_per_s": 7.42, "resistivity_times_mean_free_path_1e-16_ohm_m2": 18.1, "lowest_plasma_frequency_eV": 1.82, "highest_plasma_frequency_eV": 5.69, "resistivity_times_mean_free_path_along_best_axis_1e-16_ohm_m2": 13.4, "resistivity_times_mean_free_path_along_worst_axis_1e-16_ohm_m2": 61.3}, "ground_state": {"method": "r²SCAN", "program": "dft", "energy_above_hull_meV_per_atom": 43, "magnetic_order": "none"}, "notes_on_the_results": {"notes": ["The plasma frequency is 5.69 eV in the ab plane and 1.82 along c, with a root mean square of 4.76. On their own k-mesh, these sums have 0.30 states per eV and atom at the Fermi level.", "The resistivity times λ is 13.4 × 10⁻¹⁶ Ω m² in the ab plane and 61.3 along c, with a harmonic mean of 18.1."]}, "run_times": {"this_property": ["r²SCAN single point with band energies (12 atoms, 200 k-points, bands at 45 k-points): 37 s on 4 vCPUs (Intel Xeon).", "r²SCAN single point with band energies, 6 runs (12 atoms, 200 k-points): from 9 s (bands at 119 k-points) to 41 s (bands at 320 k-points) on 16 vCPUs, summing to 2.6 min.", "BoltzTraP2, band interpolation and Boltzmann transport, 4 runs (12 atoms, 9 bands): from 9 s (119 irreducible k-points) to 13 s (572 irreducible k-points) on 4 vCPUs (AMD EPYC), summing to 45 s.", "Together these used 47 vCPU-minutes."]}}